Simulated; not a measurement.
{"formula": "Ba2Zn7Ga", "space_group": "P-4m2", "property": "electric field gradients and quadrupole couplings", "method": {"name": "r²SCAN", "program": "dft", "known_error": "In our tests on 74 crystals, 83 quadrupole couplings of various elements lay typically 10% from the measured ones, and within 25% four times in five, though small ones can be far off."}, "notes": ["The gradients are for atoms at rest. Vzz is the tensor's principal value of largest size. A coupling is the size of eQVzz/h, for the isotope's tabulated quadrupole moment Q (Stone, IAEA, INDC(NDS)-0833, 2021). A site's number counts its element's sites in the structure's order.", "At Ba, Zn1, Zn2, Zn4 and Zn5, a coarser mesh of k-points may change the gradient by up to a quarter, or by 0.04 × 10²¹ V/m² where it is small."], "caution": "Some of these results are doubtful; see the notes after them.", "values": {"sites": {"Ba": {"Vzz_1e21_V_per_m2": 1.66, "asymmetry": 0.05, "isotope": "137Ba", "quadrupole_coupling_size_MHz": 9.46, "highest_NQR_line_MHz": 4.73}, "Zn1": {"Vzz_1e21_V_per_m2": 1.16, "asymmetry": 0.0, "isotope": "67Zn", "quadrupole_coupling_size_MHz": 3.42, "highest_NQR_line_MHz": 1.02}, "Zn2": {"Vzz_1e21_V_per_m2": 1.33, "asymmetry": 0.0, "isotope": "67Zn", "quadrupole_coupling_size_MHz": 3.93, "highest_NQR_line_MHz": 1.18}, "Zn3": {"Vzz_1e21_V_per_m2": null}, "Zn4": {"Vzz_1e21_V_per_m2": -2.18, "asymmetry": 0.15, "isotope": "67Zn", "quadrupole_coupling_size_MHz": 6.44, "highest_NQR_line_MHz": 1.92}, "Zn5": {"Vzz_1e21_V_per_m2": -0.18, "asymmetry": 0.94, "isotope": "67Zn", "quadrupole_coupling_size_MHz": 0.543, "highest_NQR_line_MHz": 0.145}, "Ga": {"Vzz_1e21_V_per_m2": -3.52, "asymmetry": 0.0, "Vzz_axis": "along c", "isotope": "69Ga", "quadrupole_coupling_size_MHz": 14.6, "highest_NQR_line_MHz": 7.28}}}, "structure": {"cell": {"a": 4.494, "c": 10.885}, "sites": [["Ba", "2g", 0, 0.5, 0.2503], ["Zn", "1a", 0, 0, 0], ["Zn", "1b", 0.5, 0.5, 0], ["Zn", "1c", 0.5, 0.5, 0.5], ["Zn", "2g", 0, 0.5, 0.6227], ["Zn", "2g", 0, 0.5, 0.8816], ["Ga", "1d", 0, 0, 0.5]], "relaxed_in": "r²SCAN", "starting_structure": "a calculated one from the Alexandria database"}, "ground_state": {"method": "r²SCAN", "program": "dft", "energy_above_hull_meV_per_atom": 73, "magnetic_order": "none"}, "notes_on_the_results": {"notes": ["In 10²¹ V/m², Vzz comes out as −0.4 (asymmetry 0.00) at Zn3. That isn't given as a value, since it changes much with the k-points.", "By Löwdin's projections, Ga's p orbital along the axis of Vzz holds 1.00 electrons, and the two across it 1.03 each on average. These counts move charge from anions to cations, so they compare only between sites with like neighbours, and to about 0.03 electron. In our tests an imbalance of under 0.2 electron followed the gradient poorly.", "Where the asymmetry is near 1, Vzz's sign and axis say little."]}, "run_times": {"this_property": ["r²SCAN single point with electric field gradients (10 atoms, 1,800 k-points): 29 s on 16 vCPUs (AMD EPYC).", "r²SCAN single point with electric field gradients (10 atoms, 784 k-points): 73 s on 4 vCPUs (Intel Xeon).", "r²SCAN single point (10 atoms, 384 k-points): 38 s on 4 vCPUs (AMD EPYC).", "Together these used 15 vCPU-minutes."]}}